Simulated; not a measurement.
{"formula": "CuFeV4O12", "space_group": "C2", "property": "refractive index and optical absorption", "method": {"name": "r²SCAN+U by independent particles, moved to HSE06's gap, without excitons, local fields, phonons or spin–orbit coupling", "program": "dft", "known_error": "We have no test on magnets, and in our tests on 54 other crystals with direct gaps over 1.2 eV, it missed the refractive index measured below the gap by 3% on average."}, "notes": ["HSE06 can hold up moments and open a false gap in a compound that is really a metal, as many with one d electron or a mixed valence are.", "The onsets share the error of HSE06's gap. In our tests on 44 magnetic insulators of 3d metals, HSE06 missed the measured gap, mostly an edge of absorption, by 0.7 eV on average, and was usually too wide.", "The remaining notes are on the crystal's structure and ground state.", "r²SCAN binds monovalent Cu in oxides too weakly against divalent Cu and the metal, by about 0.1 eV for each Cu atom in our test against measurement. So it makes Cu₂O unstable against CuO and Cu, though the real one is stable.", "In our tests on oxides, the gap in r²SCAN with a U missed measured ones by 0.5 eV on average, and was about as often too wide as too narrow.", "r²SCAN+U can choose the wrong magnetic order, or give one to a crystal that really has none."], "caution": "Some of these results are doubtful; see the notes after them.", "values": {"refractive_index_at_long_wavelengths": 2.58, "electronic_permittivity": 6.66, "refractive_index_at_589_nm": 2.51, "refractive_index_at_589_nm_by_polarisation": {"along b": 2.09, "at 28° from c": 2.34, "at 48° from a": 3.12}, "birefringence_at_long_wavelengths": 0.335, "birefringence_at_589_nm": 1.029, "abbe_number": null, "onset_of_direct_absorption_at_1_per_μm_eV": 1.14, "onset_above_band_gap_eV": 0.03, "onset_of_direct_absorption_at_10_per_μm_eV": 1.55, "direct_absorption_at_589_nm_per_μm": 19, "efficiency_of_an_ideal_solar_cell_0.5_μm_thick_by_direct_absorption_percent": 32.1}, "structure": {"cell": {"a": 9.907, "b": 8.884, "c": 5.794, "beta": 110.34}, "sites": [["Cu", "2a", 0, -0.0023, 0], ["Fe", "2b", 0, 0.8227, 0.5], ["V", "4c", 0.2002, 0.4965, 0.4894], ["V", "4c", 0.2062, 0.314, -0.0001], ["O", "4c", 0.1108, 0.8293, 0.8697], ["O", "4c", 0.1191, 0.9877, 0.4141], ["O", "4c", 0.1337, 0.4124, 0.1982], ["O", "4c", 0.141, 0.6744, 0.4713], ["O", "4c", 0.1451, 0.3928, 0.6984], ["O", "4c", 0.1541, 0.1384, 0.9838]], "relaxed_in": "r²SCAN+U (U = 2.5 eV on Fe and 1 eV on V)", "starting_structure": "a calculated one from the Materials Project"}, "ground_state": {"method": "r²SCAN+U", "program": "dft", "energy_above_hull_meV_per_atom": 19, "magnetic_order": "antiferromagnetic", "kind_of_order_is_decided_in_this_method": false}, "notes_on_the_results": {"notes": ["Every transition is moved up by 0.65 eV, which makes the least direct gap 1.11 eV, as in HSE06. That is also its band gap.", "The transition across r²SCAN+U's least direct gap is forbidden or nearly so: its Kane energy 2|p|²/m is under 0.01 eV. No transition at that point up to 3.0 eV higher has a mean Kane energy of 1 eV.", "Some polarisation reaches 1 per μm at 1.11 eV, and at 1.20 eV all of them do, a spread of 0.09 eV. The first polarisation lies along b and the last nearly perpendicular to the ab plane, 90° apart.", "Up to 8 eV, the mean ε₂, smoothed by 0.1 eV, has peaks of 4.1 at 2.1 eV and 6.0 at 4.9 eV.", "Light of 589 nm lies above the direct gap, so the index there is the real part of a complex one, which we haven't tested and which can change fast with the wavelength. The mean index doesn't rise from 656 nm to 486, where it is 2.64 and 2.11, so it has no Abbe number.", "Sunlight (AM1.5G) offers 44.1 mA/cm² above the band gap of 1.11 eV, of which a film 500 nm thick on a mirror, with no reflection at its front, absorbs 42.8. With only the radiative loss of a perfect absorber with that gap, a film's efficiency would be 32.1%. That is as uncertain as the absorption near the edge.", "The shift exceeds the gap that it corrects, so the strength of the absorption near the edge is uncertain. Where that absorption is strong, the index is uncertain too, even at long wavelengths. In a magnet one shift for all transitions is crude, and those within an ion's own shell, which colour many such crystals, are missing.", "The remaining notes are on the crystal's structure and ground state.", "The magnetic order is undecided, since the lowest states are too close to rank with confidence.", "The gap depends on the order: in r²SCAN+U and on the same k-points, another state, with a net moment of 5.0 μB per formula unit, has a gap that is 0.17 eV narrower."]}, "run_times": {"this_property": ["HSE06 single point with band energies (36 atoms, 20 k-points, bands at 6 k-points, spin-polarised): 72 s on 32 vCPUs (AMD EPYC).", "r²SCAN+U single point with independent-particle optics (36 atoms, 84 k-points, 313 bands, k·p interpolation between the k-points, spin-polarised): 6.6 min on 16 vCPUs (AMD EPYC).", "r²SCAN+U single point with independent-particle optics (36 atoms, 84 k-points, 1 k-point for the optics, 91 empty bands, spin-polarised): 3.3 min on 16 vCPUs (AMD EPYC).", "Together these used 3.3 vCPU-hours."]}}